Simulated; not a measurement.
{"formula": "FrRbS2", "space_group": "Imm2", "property": "relaxed structure and formation energy", "method": {"name": "r²SCAN+rVV10", "program": "dft", "known_error": "On compounds with a large volume per atom in our tests, it missed measured formation enthalpies by 0.06 eV per atom and volumes by 1.7% on average."}, "notes": ["A learned potential took the relaxation's first steps, and DFT finished it. No distortion of lower symmetry was looked for, except any that an order of spins or orbitals brings, so the crystal may be unstable against one.", "The values with spin–orbit coupling rest on a further run, with no atom moved. All the others leave it out.", "The hull is built from a list of measured and predicted phases of these elements, in the same method. Most of those were relaxed by a learned potential and then loosely by DFT, which in a few left the potential's cell as it was.", "Our list of phases has no other structure of this formula, so none was compared.", "Nearly all the compounds of Fr from which the hull is built are copies of like elements' compounds, so a missing competing phase is likelier than usual.", "Francium has no stable isotope, so this crystal is radioactive.", "The gap in r²SCAN+rVV10 is typically 20 to 30% too narrow, by our tests."], "values": {"formation_energy_eV_per_atom": -1.06, "energy_above_hull_meV_per_atom": 30, "band_gap_eV": 1.78, "gap_is_direct": false, "least_direct_gap_eV": 2.04, "density_g_per_cm3": 3.82, "volume_Å3_per_atom": 40.49, "magnetic_order": "none", "formation_energy_with_spin_orbit_eV_per_atom": -1.064, "band_gap_with_spin_orbit_eV": 1.76, "least_direct_gap_with_spin_orbit_eV": 1.99, "dimensions_of_bonding": 3, "is_polar": true, "nearest_neighbours_Å": {"S–S": 2.12, "Rb–S": 3.35, "Fr–S": 3.42}, "neighbours": {"Fr": "6 S (2 at 3.42 and 4 at 3.49 Å)", "Rb": "6 S (4 at 3.35 and 2 at 3.57 Å)", "S": "1 S at 2.12 Å, 3 Rb (2 at 3.35 and 1 at 3.57 Å) and 3 Fr (1 at 3.42 and 2 at 3.49 Å)"}, "lowest_mixture_of_other_formulas": [{"formula": "Fr2S2", "space_group": "P6_3/mmc", "share_of_atoms": 0.5, "formation_energy_eV_per_atom": -1.078, "structure_is_by_analogy": true}, {"formula": "Rb2S2", "space_group": "P-62m", "share_of_atoms": 0.5, "formation_energy_eV_per_atom": -1.103, "structure_is_from": "the Materials Project"}], "energy_above_that_mixture_meV_per_atom": 30}, "structure": {"cell": {"a": 5.001, "b": 7.412, "c": 8.737}, "sites": [["Fr", "2a", 0, 0, 0], ["Rb", "2a", 0, 0, 0.4766], ["S", "4d", 0, 0.3571, 0.7515]], "relaxed_in": "r²SCAN+rVV10", "before_relaxation": {"source": "a guess, made by putting other elements into another crystal's structure, with its cell estimated from like compounds, by learned potentials and a fit to DFT's volumes", "space_group": "Imm2", "cell": {"a": 5.241, "b": 7.178, "c": 9.035}, "sites": [["Fr", "2a", 0, 0, 0], ["Rb", "2a", 0, 0, 0.4486], ["S", "4d", 0, 0.35, 0.7311]]}}, "notes_on_the_results": {"notes": ["The formation energy is relative to bcc Fr (a calculated form, as the solid has never been made), bcc Rb and orthorhombic S₈.", "The relaxed crystal is itself among the listed phases, one built by analogy with a form of CsRbS₂.", "No moments survive from a start with parallel spins.", "The band gap is indirect, from Γ to a point near k = (0, 0.41, 0). The least direct gap lies at a point near k = (0, 0.33, 0). Here k is in the reciprocal axes of the conventional cell."]}, "run_times": {"relaxation_and_ground_state": ["The learned potential PET-MAD, first guess at the structure, which DFT may not use (4 atoms): 12 s on 4 vCPUs (Intel Xeon).", "r²SCAN+rVV10 single point, 2 runs (4 atoms): 17 s (45 k-points) and 23 s (72 k-points, spin-polarised) on 4 vCPUs.", "r²SCAN+rVV10 relaxation (4 atoms, 72 k-points, 9 steps): 65 s on 4 vCPUs (AMD EPYC).", "r²SCAN+rVV10 relaxation (4 atoms, 288 k-points, 2 steps): 17 s on 16 vCPUs (Intel Xeon).", "r²SCAN+rVV10 single point with band energies, 2 runs (4 atoms, 72 k-points): 16 s (bands at 12 k-points) and 26 s (bands at 77 k-points) on 4 vCPUs (Intel Xeon).", "r²SCAN+rVV10+SOC single point with band energies (4 atoms, 45 k-points, bands at 13 k-points): 47 s on 4 vCPUs (Intel Xeon).", "Together these used 18 vCPU-minutes."]}}